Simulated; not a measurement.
{"title": "Si₂H₅* + H* → SiH₂* + SiH₄(g), at neighbouring atoms of two dimers in one row (Si–Si₂H₅ and Si–H) on otherwise H-covered Si(001)-2×1", "sort": "elimination from an adsorbed fragment", "process": "epitaxy on Si from the vapour, or its doping, pretreatment or contamination", "equation": "Si₂H₅* + H* → SiH₂* + SiH₄(g)", "surface": "H-covered Si(001)-2×1: rows of dimers, eight to a cell. Each dangling bond bears H, except at the reacting site. The site is neighbouring atoms of two dimers in one row (Si and Si), of which the first bears Si₂H₅ and the second H. In the equation, * marks a group on the surface.", "series": [{"series": "elimination from an adsorbed fragment, as the reaction changes (crystal: Si; face: (001)-2×1; cover of the other sites: H; site: neighbouring atoms of two dimers in one row)", "what_changes": "the reaction", "here": "Si₂H₅* + H* → SiH₂* + SiH₄(g), at neighbouring atoms of two dimers in one row (Si–Si₂H₅ and Si–H)"}, {"series": "elimination from an adsorbed fragment, as the site changes (reaction: Si₂H₅* + H* → SiH₂* + SiH₄(g); crystal: Si; face: (001)-2×1; cover of the other sites: H)", "what_changes": "the site", "here": "at neighbouring atoms of two dimers in one row (Si–Si₂H₅ and Si–H)"}, {"series": "elimination from an adsorbed fragment, as the crystal changes (reaction: Si₂H₅* + H* → SiH₂* + SiH₄(g); face: (001)-2×1; cover of the other sites: H; site: neighbouring atoms of two dimers in one row)", "what_changes": "the crystal", "here": "Si, at neighbouring atoms of two dimers in one row (Si–Si₂H₅ and Si–H)"}, {"series": "elimination from an adsorbed fragment, as the site's atoms change (reaction: Si₂H₅* + H* → SiH₂* + SiH₄(g); crystal: Si; face: (001)-2×1; cover of the other sites: H; site: neighbouring atoms of two dimers in one row)", "what_changes": "the site's atoms", "here": "at neighbouring atoms of two dimers in one row (Si–Si₂H₅ and Si–H)"}], "method": {"slab": "The slab has 7 atomic layers, and was built at the bulk's r²SCAN+rVV10 lattice constants. Its lowest two layers are held, as is the underside's ending of H. The top's reconstruction and cover were chosen, and weren't tested against others. For this record DFT relaxed all but the 64 held atoms of the slab's 166 (Si₁₁₄H₅₂), in a periodic cell of 15.37 by 15.37 Å at 90° (2.36 nm²) that is 27.5 Å high.", "dft": "Plane-wave PAW DFT in our DFT code, with a cutoff of 510 eV (around which the plane waves fade out), the single k-point (0.25, 0.25), Gaussian smearing of 0.02 eV and a dipole correction. Each gas is one molecule in a box, at the same cutoff. Structures were converged on r²SCAN+rVV10's own forces, to 0.03 eV/Å unless a doubt says otherwise, by our optimiser, in which a learned potential only chooses the next point. Each energy is then a single point with a search for lower electronic states, magnetic ones included. The values in HSE06-D3(BJ), rev-vdW-DF2 and RPBE are such single points on r²SCAN+rVV10's structures, and not those methods' own minima or saddles. RPBE has no dispersion term, so can put a state that dispersion binds, as it does a large adsorbed molecule, far too high.", "search": "Paths were searched with the potential PET-MAD (PET-MAD-S 1.6, learned from r²SCAN without spin), with D3(BJ) added. From 2 choices of reacting atoms it relaxed 103 poses with the bonds half made, tried to climb from 15 of them to saddles, and drove the bonds from 10 other starts, and found 11 paths, repeats included. The choices were of these sorts: the group's SiH₃ leaves with the other site's H; the group's SiH₃ leaves with the other site's H, and its Si atom bonds to that site. 2 of the lowest paths were then tried in DFT. The record gives one that runs downhill from the gas if there is one, and otherwise the lowest, preferring those without side reactions. Each saddle has a negative curvature in DFT, and was followed down on both sides. A lower path, or another reaction altogether, may exist.", "clusters": "A value “on a cluster” is the slab's in HSE06-D3(BJ), plus the named method's less HSE06-D3(BJ)'s on H16Si7, which is cut from each structure around the reacting atoms, with H on its 9 cut bonds. A gas is its own cluster. Those runs are our DFT code's, all-electron and scalar-relativistic, with the functionals in x2c-TZVPPall with added diffuse functions, and with no counterpoise correction. CCSD(T) is on restricted Hartree–Fock orbitals, with a frozen core and frozen natural orbitals, in x2c-TZVPPall, and MP2 adds the step to x2c-QZVPPall with diffuse functions, without extrapolating. Whatever the cluster leaves out, such as most of a molecule's binding by dispersion, stays the hybrid's. As a test of the cut, the change from r²SCAN+rVV10 to HSE06-D3(BJ) in the reaction energy differs by 0.05 eV between cluster and slab, or 4% of that value.", "zero_point_terms": "They are harmonic, from the vibrations of 14 atoms at and around the reacting bonds, with all the others held. Each is for r²SCAN+rVV10's own states, and needn't suit a method whose value is between others."}, "known_errors": ["This sort of step hasn't been checked against measurements. Where 17 of our saddles' energies from the gas were set against experiments, mostly for small molecules on silicon and metals, r²SCAN+rVV10 was off by 0.38 eV on average (70% of their mean size), and too low in 16. On the same structures the error was 0.30 eV (55%) in rev-vdW-DF2, 0.28 eV (51%) in RPBE.", "In 94 random steps of this kind, a second search with two to four times the tries found a path more than 0.1 eV lower, or one with no barrier, in 6, where barriers averaged 1.0 eV. Six slower ones hadn't ended, and neither search can find a mechanism that wasn't among its routes.", "On our structures, mostly of non-metals, VASP's single points repeated 133 of r²SCAN+rVV10's barriers to 0.008 eV on average (1% of their mean size), and 159 reaction energies to 0.012 eV (1%). A finer k-mesh moved such values by under 0.01 eV on average (under 1%), and by 0.17 eV at most.", "Energies are electronic ones, extrapolated to no smearing, with no zero-point, thermal or entropy terms and no spin–orbit coupling. They hold for this slab and coverage, and the slab's size wasn't varied for this case."], "reacting_bonds": {"site_and_mechanism": "the group's SiH₃ leaves with the other site's H", "bonds_to_form": ["Si161–H159"], "bonds_to_break": ["Si160–Si161", "Si15–H159"]}, "outcome": "One saddle was found on the path.", "values": [{"quantity": "barrier", "definition": "The energy of the saddle less that of the surface before the step.", "eV": {"r²SCAN+rVV10": 2.56, "CCSD(T) on a cluster": null, "HSE06-D3(BJ)": 2.54, "rev-vdW-DF2": 2.48, "RPBE": 2.68, "ωB97M-V on a cluster": null}, "agreement": "The slab's 3 methods with dispersion span 0.08 eV, or 3% of r²SCAN+rVV10's value.", "zero_point_term_to_add_eV": {"r²SCAN+rVV10": -0.1}}, {"quantity": "reverse barrier", "definition": "The energy of the saddle less that of the path's end.", "eV": {"r²SCAN+rVV10": 1.54, "CCSD(T) on a cluster": null, "HSE06-D3(BJ)": 1.53, "rev-vdW-DF2": 1.57, "RPBE": 1.57, "ωB97M-V on a cluster": null}, "agreement": "The slab's 3 methods with dispersion span 0.04 eV, or 3% of r²SCAN+rVV10's value.", "zero_point_term_to_add_eV": {"r²SCAN+rVV10": -0.09}}, {"quantity": "reaction energy", "definition": "The energy of the products apart less that of the surface before the step. It's negative where the step releases energy. The surface after was relaxed from this path's end, and may not be in its lowest form.", "eV": {"r²SCAN+rVV10": 1.25, "CCSD(T) on a cluster": 1.3, "HSE06-D3(BJ)": 1.34, "rev-vdW-DF2": 1.15, "RPBE": 0.93, "ωB97M-V on a cluster": 1.3}, "agreement": "The slab's 3 methods with dispersion agree on the sign, and span 0.19 eV, or 15% of r²SCAN+rVV10's value. RPBE, without dispersion, has the same sign as r²SCAN+rVV10.", "zero_point_term_to_add_eV": {"r²SCAN+rVV10": -0.04}}, {"quantity": "reaction energy before anything leaves", "definition": "The energy of the path's end less that of the surface before the step.", "eV": {"r²SCAN+rVV10": 1.02, "CCSD(T) on a cluster": 1.01, "HSE06-D3(BJ)": 1.01, "rev-vdW-DF2": 0.91, "RPBE": 1.11, "ωB97M-V on a cluster": 0.99}, "agreement": "The slab's 3 methods with dispersion agree on the sign, and span 0.11 eV, or 11% of r²SCAN+rVV10's value. RPBE, without dispersion, has the same sign as r²SCAN+rVV10.", "zero_point_term_to_add_eV": {"r²SCAN+rVV10": -0.01}}, {"quantity": "desorption energy of what leaves", "definition": "The energy of the products apart less that of the path's end. It includes the surface's relaxation afterwards, and no barrier to it was searched for.", "eV": {"r²SCAN+rVV10": 0.23, "CCSD(T) on a cluster": 0.29, "HSE06-D3(BJ)": 0.33, "rev-vdW-DF2": 0.24, "RPBE": -0.18, "ωB97M-V on a cluster": 0.31}, "agreement": "The slab's 3 methods with dispersion agree on the sign, and span 0.10 eV, or 43% of r²SCAN+rVV10's value. RPBE, without dispersion, has the opposite sign to r²SCAN+rVV10.", "zero_point_term_to_add_eV": {"r²SCAN+rVV10": -0.03}}], "rate_constants": {"about": "log₁₀ of rates in s⁻¹ over one saddle at one site, by harmonic transition-state theory. Each takes its method's energies, and r²SCAN+rVV10's quantum vibrations of the atoms that the zero-point terms cover, with those under 50 cm⁻¹ raised to that. The spread is that of the methods with dispersion. It isn't the whole error, since tunnelling, other paths, anharmonic motion and the other atoms' entropy are left out. None is given where a barrier is too low for the theory, or from a molecule that the method binds by under 3kT. They haven't been checked against measurements, and aren't rates of growth or etching.", "tables": [{"of": "From the surface before the step over the saddle.", "rates": [{"celsius": 400, "log10_per_second": {"r²SCAN+rVV10": -4.8, "HSE06-D3(BJ)": -4.7, "rev-vdW-DF2": -4.3, "RPBE": -5.8}, "spread_in_decades": 0.5}, {"celsius": 600, "log10_per_second": {"r²SCAN+rVV10": -0.5, "HSE06-D3(BJ)": -0.4, "rev-vdW-DF2": -0.1, "RPBE": -1.3}, "spread_in_decades": 0.4}, {"celsius": 800, "log10_per_second": {"r²SCAN+rVV10": 2.2, "HSE06-D3(BJ)": 2.3, "rev-vdW-DF2": 2.6, "RPBE": 1.6}, "spread_in_decades": 0.4}, {"celsius": 1000, "log10_per_second": {"r²SCAN+rVV10": 4.1, "HSE06-D3(BJ)": 4.1, "rev-vdW-DF2": 4.4, "RPBE": 3.6}, "spread_in_decades": 0.3}]}, {"of": "Backwards from the path's end over the saddle. The molecule can desorb instead, so this doesn't rank gases by how readily they react.", "rates": [{"celsius": 400, "log10_per_second": {"r²SCAN+rVV10": 1.9, "HSE06-D3(BJ)": 2.0, "rev-vdW-DF2": 1.7, "RPBE": null}, "spread_in_decades": 0.3}, {"celsius": 600, "log10_per_second": {"r²SCAN+rVV10": null, "HSE06-D3(BJ)": 4.6, "rev-vdW-DF2": null, "RPBE": null}}, {"celsius": 800, "log10_per_second": {"r²SCAN+rVV10": null, "HSE06-D3(BJ)": 6.2, "rev-vdW-DF2": null, "RPBE": null}}]}]}, "notes": ["Where two minima follow each other on the path, the saddle between them wasn't located. They can differ in conformation or in bonding.", "CCSD(T) on a cluster gave no energy for the saddle. A closed shell or a doublet on the cluster can't stand for the slab's spin.", "ωB97M-V on a cluster gave no energy for the saddle. A closed shell or a doublet on the cluster can't stand for the slab's spin."], "states": {"about": "All of these are r²SCAN+rVV10's, unless a key names another method. An atom's number is its place in the cell, and a bonded neighbour is any atom within about 1.3 times the sum of the covalent radii, which at a saddle can be a mere contact. Energies count from the surface before the step, with any arriving gas far away. An imaginary wavenumber is from DFT's curvature along a direction that the optimiser's model gave, so its size is a lower limit. Stiff vibrations are the harmonic ones above 1300 cm⁻¹, of the atoms around the reacting bonds alone. Bader's charges are left out where their basins were doubtful, and on a slab with covalent bonds between like atoms, where their signs can mislead. Löwdin's are on another scale, and are too positive by the electrons that their orbitals miss, as their mean shows. Atoms' moments are Hirshfeld's. A slab's gap and edges are those of the whole thin slab at its k-points, surface states and underside included, so they aren't the material's own. Those points omit Γ, so they can overstate even the slab's gap, and serve only to compare states. Where a molecule has no bound empty level, its LUMO is a state of its box. The dipole is the whole cell's, and is positive where its positive end is on top.", "in_order": [{"state": "the surface before the step", "is": "a minimum", "energy_eV": 0.0, "lengths_Å": {"Si161–H159": 4.73, "Si160–Si161": 2.34, "Si15–H159": 1.49}, "stiff_vibrations_per_cm": [2152, 2158, 2175, 2184, 2205, 2215, 2216], "bonded_neighbours_Å": {"Si15": "H159 1.49, Si31 2.36, Si27 2.36, Si16 2.41", "H159": "Si15 1.49", "Si160": "H165 1.49, H166 1.49, Si161 2.34, Si11 2.35", "Si161": "H164 1.49, H162 1.49, H163 1.49, Si160 2.34"}, "loewdin_charges_e": {"Si15": 0.14, "H159": -0.05, "Si160": 0.24, "Si161": 0.4, "mean of all atoms": 0.04}, "gap_eV": {"r²SCAN+rVV10": 1.97, "HSE06-D3(BJ)": 2.43}, "band_edges_from_the_vacuum_eV": {"r²SCAN+rVV10": {"highest_filled": -5.36, "lowest_empty": -3.39}, "HSE06-D3(BJ)": {"highest_filled": -5.62, "lowest_empty": -3.19}}, "dipole_e_Å": 0.21}, {"state": "the path's start", "is": "a minimum", "energy_eV": 0.0, "lengths_Å": {"Si161–H159": 3.16, "Si160–Si161": 2.34, "Si15–H159": 1.49}}, {"state": "intermediate 1", "is": "a minimum", "energy_eV": -0.02, "lengths_Å": {"Si161–H159": 3.16, "Si160–Si161": 2.34, "Si15–H159": 1.49}}, {"state": "the saddle", "is": "a saddle", "energy_eV": 2.56, "lengths_Å": {"Si161–H159": 1.53, "Si160–Si161": 2.93, "Si15–H159": 2.35}, "angles_deg": {"Si160–Si161–H159": 69, "Si15–H159–Si161": 119}, "imaginary_wavenumber_per_cm": 341, "stiff_vibrations_per_cm": [1898, 2137, 2155, 2172, 2179, 2199, 2210], "bonded_neighbours_Å": {"Si15": "Si27 2.34, Si31 2.35, Si16 2.39", "H159": "Si161 1.53", "Si160": "H166 1.49, H165 1.49, Si11 2.31, Si161 2.93", "Si161": "H162 1.49, H163 1.49, H164 1.49, H159 1.53, Si160 2.93"}, "loewdin_charges_e": {"Si15": 0.02, "H159": -0.07, "Si160": 0.29, "Si161": 0.48, "mean of all atoms": 0.04}, "moments_muB": {"cell": 0.0, "Si160": -0.47, "Si15": 0.42}, "gap_eV": {"r²SCAN+rVV10": 1.13, "HSE06-D3(BJ)": 1.42}, "dipole_e_Å": 0.22}, {"state": "intermediate 2", "is": "a minimum", "energy_eV": 1.02, "lengths_Å": {"Si161–H159": 1.48, "Si160–Si161": 4.03, "Si15–H159": 3.58}, "other_bonds_since_the_reactants": "Si15–Si160 formed"}, {"state": "the path's end", "is": "a minimum", "energy_eV": 1.02, "lengths_Å": {"Si161–H159": 1.48, "Si160–Si161": 4.03, "Si15–H159": 3.55}, "stiff_vibrations_per_cm": [2146, 2153, 2165, 2219, 2229, 2235, 2238], "bonded_neighbours_Å": {"Si15": "Si27 2.35, Si16 2.40, Si160 2.41, Si31 2.41", "H159": "Si161 1.48", "Si160": "H166 1.49, H165 1.49, Si15 2.41, Si11 2.41", "Si161": "H164 1.48, H162 1.48, H163 1.48, H159 1.48"}, "loewdin_charges_e": {"Si15": -0.01, "H159": -0.11, "Si160": 0.33, "Si161": 0.53, "mean of all atoms": 0.04}, "gap_eV": {"r²SCAN+rVV10": 1.94, "HSE06-D3(BJ)": 2.39}, "dipole_e_Å": 0.25, "other_bonds_since_the_reactants": "Si15–Si160 formed"}, {"state": "the surface after the step", "is": "a minimum", "stiff_vibrations_per_cm": [2148, 2153, 2166], "bonded_neighbours_Å": {"Si15": "Si27 2.35, Si16 2.41, Si160 2.41, Si31 2.41", "Si160": "H166 1.49, H165 1.49, Si11 2.41, Si15 2.41"}, "loewdin_charges_e": {"Si15": -0.01, "Si160": 0.34, "mean of all atoms": 0.04}, "gap_eV": {"r²SCAN+rVV10": 1.94, "HSE06-D3(BJ)": 2.39}, "band_edges_from_the_vacuum_eV": {"r²SCAN+rVV10": {"highest_filled": -5.33, "lowest_empty": -3.39}, "HSE06-D3(BJ)": {"highest_filled": -5.58, "lowest_empty": -3.19}}, "dipole_e_Å": 0.23, "other_bonds_since_the_reactants": "Si15–Si160 formed"}, {"state": "the leaving gas", "is": "a molecule of SiH₄", "lengths_Å": {"Si161–H159": 1.48}, "stiff_vibrations_per_cm": [2238, 2242, 2243, 2243], "bonded_neighbours_Å": {"H159": "Si161 1.48", "Si161": "H162 1.48, H163 1.48, H159 1.48, H164 1.48"}, "loewdin_charges_e": {"H159": -0.08, "Si161": 0.56, "mean of all atoms": 0.05}, "homo_lumo_gap_eV": {"r²SCAN+rVV10": 8.81, "HSE06-D3(BJ)": 9.02}}]}, "structures": {"about": "Positions in Å of the reacting groups and the atoms that hold them, with the vacuum along +z. The slab is periodic in its plane, so two bonded atoms may be printed a cell apart. The minima and saddles are r²SCAN+rVV10's.", "the path's start": "Si11 8.40 7.68 15.00; Si15 8.40 11.54 14.98; Si16 10.81 11.53 14.99; Si27 7.79 9.61 13.78; Si31 7.80 13.46 13.76; H159 7.86 11.57 16.37; Si160 7.61 7.41 17.18; Si161 7.78 9.29 18.56; H162 7.64 8.89 19.98; H163 9.11 9.95 18.37; H164 6.71 10.27 18.24; H165 6.19 6.96 17.13; H166 8.41 6.30 17.78", "the saddle": "Si11 8.42 7.68 14.99; Si15 8.43 11.52 14.94; Si16 10.82 11.52 14.98; Si27 7.81 9.61 13.74; Si31 7.78 13.45 13.78; H159 7.91 10.50 16.99; Si160 7.59 7.75 17.14; Si161 6.45 10.43 17.44; H162 5.64 9.90 16.32; H163 6.09 9.81 18.75; H164 6.10 11.88 17.60; H165 6.40 6.90 17.40; H166 8.60 7.59 18.22", "the path's end": "Si11 8.40 7.89 14.98; Si15 8.40 11.33 14.98; Si16 10.80 11.48 14.97; Si27 7.87 9.61 13.46; Si31 7.77 13.38 13.89; H159 5.84 13.33 16.39; Si160 7.61 9.61 16.47; Si161 6.28 13.17 17.80; H162 5.71 11.92 18.36; H163 7.76 13.11 17.85; H164 5.80 14.33 18.59; H165 6.12 9.62 16.35; H166 7.95 9.62 17.92"}, "run_times": ["relaxations with the learned potential PET-MAD and D3(BJ) (166 atoms): 62 s on 8 vCPUs (AMD EPYC).", "search for the step's paths with the learned potential PET-MAD and D3(BJ) (166 atoms): 5,357 s on 16 vCPUs (AMD EPYC).", "r²SCAN+rVV10 relaxation in our DFT code, with the learned potential PET-MAD choosing the steps, 2 runs (161 to 166 atoms): 83 to 150 s each on 16 vCPUs (Intel Xeon).", "r²SCAN+rVV10 single point in our DFT code, with a search for lower electronic states, 8 runs (161 to 166 atoms): 185 to 480 s each on 16 vCPUs (AMD EPYC, AMD EPYC 9755, AMD EPYC 9R45, Intel Xeon).", "r²SCAN+rVV10 search for saddles and their ends in our DFT code, with the learned potential PET-MAD choosing the steps (166 atoms): 20,686 s on 16 vCPUs (Intel Xeon).", "r²SCAN+rVV10 relaxation of a molecule in our DFT code, with the learned potential PET-MAD choosing the steps (5 atoms): 28 s on 8 vCPUs (AMD EPYC 9755).", "r²SCAN+rVV10 single point of a molecule in our DFT code, with a search for lower electronic states (5 atoms): 39 s on 8 vCPUs (AMD EPYC 9755).", "rev-vdW-DF2 single point of a molecule in our DFT code, with a search for lower electronic states (5 atoms): 18 s on 8 vCPUs (AMD EPYC 9755).", "RPBE single point of a molecule in our DFT code, with a search for lower electronic states (5 atoms): 9 s on 8 vCPUs (AMD EPYC 9755).", "HSE06-D3(BJ) single point of a molecule in our DFT code, with a search for lower electronic states (5 atoms): 25 s on 8 vCPUs (AMD EPYC 9755).", "rev-vdW-DF2 single point in our DFT code, with a search for lower electronic states (166 atoms): 149 s on 16 vCPUs (Intel Xeon).", "RPBE single point in our DFT code, with a search for lower electronic states (166 atoms): 166 s on 16 vCPUs (Intel Xeon).", "HSE06-D3(BJ) single point in our DFT code, with a search for lower electronic states (166 atoms): 948 s on 16 vCPUs (Intel Xeon 6975P-C).", "rev-vdW-DF2 single points on 3 structures in our DFT code, with a search for lower electronic states (166 atoms): 558 s on 16 vCPUs (AMD EPYC).", "RPBE single points on 3 structures in our DFT code, with a search for lower electronic states (166 atoms): 342 s on 16 vCPUs (Intel Xeon).", "HSE06-D3(BJ) single points on 3 structures in our DFT code, with a search for lower electronic states (166 atoms): 1,914 s on 16 vCPUs (AMD EPYC).", "r²SCAN+rVV10 force constants by finite differences in our DFT code, 4 runs (161 to 166 atoms): 1,348 to 6,105 s each on 16 vCPUs (AMD EPYC, Intel Xeon, Intel Xeon 6975P-C).", "r²SCAN+rVV10 force constants by finite differences in our DFT code (5 atoms): 158 s on 8 vCPUs (AMD EPYC 9755).", "single points of a molecule or a capped cluster in HSE06-D3(BJ), ωB97M-V, r²SCAN+rVV10, in a triple-zeta basis, in our DFT code, 4 runs (5 to 23 atoms): 11 to 59 s each on 8 vCPUs (Intel Xeon).", "CCSD(T) of a molecule or a capped cluster in a triple-zeta basis, with MP2 in a quadruple-zeta one, in our DFT code, 3 runs (18 to 23 atoms): 50 to 263 s each on 16 vCPUs (AMD EPYC, Intel Xeon).", "CCSD(T) of a molecule or a capped cluster in a triple-zeta basis, with MP2 in a quadruple-zeta one, in our DFT code (5 atoms): 15 s on 8 vCPUs (Intel Xeon)."]}